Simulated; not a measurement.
{"formula": "LaScS2", "space_group": "R3m", "property": "optical response and colour of a metal", "method": {"name": "r²SCAN", "program": "dft", "known_error": "In our tests on 21 metals, its reflectance near 633 nm missed the measured one by 4 percentage points in the median, but by 19 to 28 in copper, TiN and AuAl₂, and in an earlier test by 38 in VN."}, "notes": ["The spectrum is that of independent particles, without local fields or spin–orbit coupling. The free electrons' damping isn't calculated, but taken as 0.1 eV. The transitions between bands are smeared by 0.1 eV, and their lifetimes, which would smooth peaks and dips, are left out.", "A reflectance is a flat surface's at normal incidence, and the colour is that of its mirror reflection in daylight. They and ε are means over polarisations. The film is free-standing and has that mean ε, and the sunlight is AM1.5G. The sphere is far smaller than the wavelength, and a value for a range is a mean over photon energy. The dip is the lowest clear local minimum from 390 to 750 nm, and its place is only rough.", "r²SCAN misplaces the f levels of La, so the transitions from or to them are unreliable.", "The lowest plasmon is taken as the first energy at which ε₁ rises through zero with an ε₂ under 2, or under 5 if that zero is sharp. The strongest peak of energy loss can lie far higher. Over 8 eV ε₁ often grazes zero, so the plasmon can be many eV wide, and another zero could have counted. Its energy hasn't been tested against measurement."], "structure": {"cell": {"a": 3.829, "c": 20.493}, "sites": [["La", "3a", 0, 0, 0], ["Sc", "3a", 0, 0, 0.1763], ["S", "3a", 0, 0, 0.5747], ["S", "3a", 0, 0, 0.767]], "relaxed_in": "r²SCAN", "starting_structure": "a calculated one from the Alexandria database"}, "values": {"unscreened_plasma_energy_of_free_electrons_eV": 2.44, "least_unscreened_plasma_energy_over_polarisations_eV": 1.82, "polarisation_of_plasmon_and_onset": "across c", "lowest_plasmon_eV": 10.87, "interband_onset_eV": null, "reflectance_percent": {"450 nm": 16, "550 nm": 29, "633 nm": 52, "650 nm": 56}, "permittivity_at_633_nm": {"ε1": -3.3, "ε2": 3.9}, "dip_in_reflectance": {"wavelength_nm": 400, "reflectance_percent": 12}, "interband_ε2": {"0.5 eV": 23, "0.75 eV": 67, "1 eV": 44, "1.25 eV": 22, "1.5 eV": 9.2, "2 eV": 3.7, "3 eV": 2.2, "5 eV": 6.9}, "plasmonic_quality_−ε1/ε2_at_633_nm": 0.84, "colour_CIELAB": {"L*": 63, "a*": 18, "b*": 29, "C*": 34}, "sunlight_absorbed_by_an_opaque_piece_percent": 47, "daylight_through_a_10_nm_film_percent": 71, "width_of_hyperbolic_range_eV": 0.0, "absorption_of_a_small_sphere_in_water_um2_per_um3": {"400 to 700 nm": 33, "700 to 1350 nm": 8.2}, "mean_interband_ε2_from_800_to_2500_nm": 37}, "ground_state": {"method": "r²SCAN", "program": "dft", "energy_above_hull_meV_per_atom": 88, "magnetic_order": "none"}, "notes_on_the_results": {"notes": ["The free electrons' plasma energy is 2.44 eV (2.7 across c and 1.8 along c). The plasmon is given for light polarised across c, where the crystal conducts best. That polarisation's ε₁ first rises through zero at 0.35 eV, but with an ε₂ of 19 that is too damped to count as a plasmon. The lowest zero that is sharp, or has little loss, is the plasmon at 10.87 eV.", "Up to 8 eV, the mean ε₂ of the transitions between bands has local peaks of 69 at 0.8 eV and 8.2 at 5.6 eV. For light polarised across c, the ε₂ of the transitions between bands is already over 1 at 0.3 eV, the lowest energy that is looked at, so no onset is given. A clear window, in which it stays under 1 just above the plasmon, is looked for only where the plasmon lies under 5 eV.", "Between 0.5 and 5 eV, a small sphere of it in water absorbs with its most prominent peak at 2.01 eV, where its cross-section for each volume is 55 μm² per μm³ and ε is −2.4 + 3.4i for the polarisation that absorbs most. The sphere's plasmon needs ε₁ near −3.5 and a small ε₂.", "From 6.96 eV to 7.83 eV, ε₁ is negative for one polarisation and positive for another, and that is the widest of several such stretches. But to count as hyperbolic it has to be larger in size than ε₂ in both, and no such range is 0.05 eV wide. Within that stretch it comes nearest at 7.44 eV, where ε is −0.81 + 5.8i across c and 1.1 + 7.3i along c."]}, "run_times": {"this_property": ["r²SCAN single point with independent-particle optics (4 atoms, 864 k-points, 61 bands, k·p interpolation between the k-points): 47 s on 4 vCPUs (Intel Xeon)."]}}